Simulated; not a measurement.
{"formula": "C6H4O2NCl", "space_group": "P-1", "property": "band gap", "method": {"name": "HSE06, without phonons or spin–orbit coupling, but for the values that name the coupling", "program": "dft", "known_error": "In our tests on crystals of molecules or rare-gas atoms, HSE06's gap was 2 to 4.6 eV narrower than our G₀W₀'s and 3.8 narrower than one measured band gap, though 0.3 above one edge of absorption."}, "notes": ["Coordinates of k are in the reciprocal axes of the conventional cell."], "structure": {"cell": {"a": 6.974, "b": 7.185, "c": 7.446, "alpha": 63.57, "beta": 69.61, "gamma": 65.04}, "sites": [["C", "2i", 0.2042, 0.2732, 0.3389], ["C", "2i", 0.2064, 0.2335, 0.5379], ["C", "2i", 0.2412, 0.0211, 0.6825], ["C", "2i", 0.2438, 0.9835, 0.897], ["C", "2i", 0.2697, 0.9069, 0.4128], ["C", "2i", 0.2726, 0.8548, 0.616], ["H", "2i", 0.1805, 0.4365, 0.2236], ["H", "2i", 0.1849, 0.366, 0.5831], ["H", "2i", 0.2518, 0.1315, 0.0587], ["H", "2i", 0.2963, 0.7809, 0.356], ["O", "2i", 0.2258, 0.818, 0.042], ["O", "2i", 0.2659, 0.1508, 0.9075], ["N", "2i", 0.2363, 0.1105, 0.2788], ["Cl", "2i", 0.3228, 0.5825, 0.7662]], "relaxed_in": "r²SCAN+rVV10", "starting_structure": "a measured one from the Crystallography Open Database"}, "values": {"band_gap_eV": 4.08, "gap_type": "indirect", "valence_top_at": "zone-boundary point k = (0.5, 0, 0.5)", "conduction_bottom_at": "zone-boundary point k = (0, 0, 0.5)", "least_direct_gap_eV": 4.22, "least_direct_gap_at": "zone-boundary point k = (0, 0.5, 0.5)", "band_gap_with_spin_orbit_eV": 4.08}, "ground_state": {"method": "r²SCAN+rVV10", "program": "dft", "energy_above_hull_meV_per_atom": 287, "band_gap_eV": 3.15, "magnetic_order": "none"}, "notes_on_the_results": {"notes": ["Spin–orbit coupling doesn't change the gap in r²SCAN on this structure, and so is taken not to change HSE06's.", "The remaining notes are on the crystal's structure and ground state.", "Another structure of this formula, a measured one (COD 2205754) in space group Pna2_1, made of separate C₆H₄O₂NCl molecules whose atoms are bonded differently, lies 8 meV per atom below the crystal."]}, "run_times": {"this_property": ["HSE06 single point with band energies (28 atoms, 3×3×3 k-mesh, bands at 10 k-points): 28 s on 16 vCPUs (Intel Xeon).", "r²SCAN single point, 2 runs (28 atoms): 6 s (36 k-points) and 23 s (150 k-points) on 16 vCPUs (Intel Xeon).", "r²SCAN single point with band energies, 3 runs (28 atoms, 36 k-points): from 4 s (bands at 45 k-points) to 12 s (bands at 126 k-points) on 16 vCPUs, summing to 24 s.", "r²SCAN+SOC single point with band energies (28 atoms, 36 k-points, with a search for the band edges over many further k-points): 34 s on 16 vCPUs (Intel Xeon).", "Together these used 31 vCPU-minutes.", "Of these, the runs added for a study of the band edges with spin–orbit coupling (methods run: r²SCAN, r²SCAN+SOC) used 23 vCPU-minutes.", "A calculation may also rest on runs that weren't added for it."]}}